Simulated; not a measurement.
{"formula": "UIr2Zn20", "space_group": "Fd-3m", "property": "magnetic ground state among collinear orders", "method": {"name": "r²SCAN", "program": "dft", "known_error": "On compounds of Ce, Yb and the actinides in our tests, it told rightly whether a magnet has a net moment or is an antiferromagnet in 29 of 41, and gave moments to 30 of 43 that have no magnetic order. Its competing phases and elements may have used any of our builds. Put on one zero, their energies agreed within 0.13 meV per atom in nine of ten, but about one magnetic run in fifty ended in another state."}, "notes": ["The moments are spins alone, and a site's is that within a sphere whose radius is about 0.4 of its atom's shortest bond.", "A label such as Zn1 counts that element's sites, in the structure's order.", "The values with spin–orbit coupling rest on a further run, with no atom moved and the spins started along c. All the others leave it out. A small change in an actinide's spin doesn't show that the coupling matters little.", "The polarisation is averaged over about 0.1 eV.", "A partly filled 5f shell has several states in r²SCAN, and a calculation can end in one that is up to 0.1 eV per atom above the lowest, with another gap and another ranking of the magnetic orders. In our tests, r²SCAN's volumes for metals with moments on uranium ran from 4% too small to 7% too large.", "The moments on uranium are the spins alone, without the orbital moment, which opposes the spin and is usually as large or larger. The real moments on uranium, and their order, may be quite different, and in many such metals they vanish.", "DFT can miss strong correlation in the 5f bands of uranium, so the real states at the Fermi level may be quite different.", "r²SCAN can give a metal moments that are too large, or that the real one lacks, and can choose the wrong order."], "caution": "Some of these results are doubtful; see the notes after them.", "structure": {"origin_choice": 2, "cell": {"a": 14.102}, "sites": [["U", "8a", 0.125, 0.125, 0.125], ["Ir", "16d", 0.5, 0.5, 0.5], ["Zn", "16c", 0, 0, 0], ["Zn", "48f", 0.4864, 0.125, 0.125], ["Zn", "96g", 0.06, 0.06, 0.3234]], "relaxed_in": "r²SCAN", "starting_structure": "a calculated one from the Materials Project"}, "values": {"magnetic_order": "ferromagnetic", "kind_of_order_is_decided_in_this_method": false, "net_moment_μB_per_formula_unit": 2.53, "magnetisation_T": 0.084, "site_moments_μB": {"U": 2.34, "Ir": -0.04, "Zn1": [0.05, 0.01]}, "spin_polarisation_at_fermi_level_percent": 22, "with_spin_orbit": {"sizes_of_spin_moments_μB": {"U": 2.12}, "net_spin_moment_μB_per_formula_unit": 2.24}, "without_it_on_the_same_k_points": {"sizes_of_spin_moments_μB": {"U": 2.31}, "net_spin_moment_μB_per_formula_unit": 2.4}, "list_of_orders_from_another_structure_or_filling": [{"order": "spins opposed in 3/4 of the U–U pairs at 6.11 Å", "energy_meV_per_magnetic_atom": -100}, {"order": "spins opposed in 1/4 of the U–U pairs at 6.11 Å", "energy_meV_per_magnetic_atom": -26}, {"order": "parallel spins", "energy_meV_per_magnetic_atom": 0}, {"order": "spins opposed in half of the U–U pairs at 6.11 Å", "energy_meV_per_magnetic_atom": 2.8}, {"order": "spins opposed in all of the U–U pairs at 6.11 Å", "energy_meV_per_magnetic_atom": 13.5}]}, "measured": ["The measured magnetic order is ferromagnetic (quoted by Wang et al., arXiv:1008.2235, 2010).", "A real order can be non-collinear, or repeat over a longer distance than any of the few arrangements that are calculated."], "ground_state": {"method": "r²SCAN", "program": "dft", "energy_above_hull_meV_per_atom": 0}, "notes_on_the_results": {"notes": ["By their coarse meshes of k-points, the list's energies can be several meV off.", "The magnetic order is undecided, since the lowest states are too close to rank with confidence. One of them has opposed spins and no net moment, and the values are for another.", "This is the lowest state found from six collinear starts. The list's distances and energies, per U, are from rougher runs with fewer k-points, on the structure to which parallel spins first relaxed. With the two compared states relaxed and with the full k-points, the best other state lies 1.2 meV per U higher. The list leaves out the state without moments, which lies at +790.", "Parallel spins gain 102 meV per U by a distortion that changes the crystal's symmetry, to which an opposed order led, and the comparison allows for that. Much of that gain may come from another filling of the f orbitals, and not from the atoms' moves.", "A distortion to a lower symmetry shifts atoms by up to 0.04 Å, which is averaged out in the structure that is given.", "The list is from before parallel spins gained 102 meV per U, so its differences hold much of that gain, and aren't couplings of the spins."]}}